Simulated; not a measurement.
{"formula": "Ca2TiSn2O8", "space_group": "C2/m", "property": "lattice thermal conductivity", "of": {"temperature_K": 300}, "method": {"name": "the phonons' Boltzmann equation with three-phonon, four-phonon and isotope scattering, and wave-like tunnelling between branches, on forces from r²SCAN", "program": "The DFT code, phono3py 4.13 and FourPhonon 1.3, with our own scripts for the force constants", "known_error": "In our test of r²SCAN near 300 K on 44 crystals that are bonded in three dimensions, it lay typically 13% above single crystals' measured values and 50% above polycrystals', and one in ten was off by a factor of 2."}, "notes": ["The crystal is taken as perfectly ordered, and any mixing of its elements on one kind of site, as in a solid solution, would usually lower the conductivity, and greatly if their masses differ widely.", "The conductivity is a mean over directions, for the perfect lattice as it is at 0 K, whether or not that survives to this temperature.", "The force constants were fitted to the forces in 108 randomly displaced supercells, with Born charges found by perturbation theory with r²SCAN.", "The strongest bonds set the cubic forces' share, which says little of a loosely held atom.", "The carriers' medians are weighted by the heat that each mode carries, and that of the free path needn't be the product of the other two. These medians follow whichever modes still carry the heat, so more scattering can raise them.", "Branches are counted from the lowest at each wavevector.", "The phonons' mesh has 630 wavevectors, and a listed mode's share of the heat is that of all its equivalent wavevectors together. The modes nearest Γ also stand for the longer waves that the mesh misses, so their shares, and those of the lowest frequencies, depend on the mesh.", "Tunnelling between branches is in the conductivity, and is left out of the shares of the heat and of the medians.", "Wavevectors q are in the reciprocal axes of the conventional cell.", "The values leave out spin–orbit coupling.", "The remaining notes are on the crystal's structure and ground state.", "In a wide-gap oxide of Ti, V, Nb, Ta, Mo or W, the gap in r²SCAN is typically 0 to 15% below the measured edge of absorption, by our tests."], "values": {"conductivity_W_per_m_K": 7.1, "conductivity_by_axis_W_per_m_K": {"a": 5.7, "b": 8.6, "c": 7.4}, "principal_conductivities_W_per_m_K": [5.4, 7.4, 8.6], "isotopically_pure_conductivity_W_per_m_K": 7.2, "conductivity_in_100_nm_grains_W_per_m_K": 4.4, "conductivity_by_axis_within_one_100_nm_grain_W_per_m_K": {"a": 3.3, "b": 5.5, "c": 4.6}, "frequency_below_which_heat_is_carried_in_100_nm_grains_cm-1": {"50%": 81, "90%": 223}, "percent_of_heat_by_the_lowest_three_branches_in_100_nm_grains": 68, "lattice_thermal_diffusivity_mm2_per_s": 3.0, "isochoric_heat_capacity_MJ_per_m3_K": 2.41, "heat_carriers": {"median_free_path_nm": 54, "median_speed_km_per_s": 3.4, "median_lifetime_ps": 15, "percent_of_heat_capacity_that_carries_half_the_heat": 0.58}, "frequency_below_which_heat_is_carried_cm-1": {"50%": 61, "90%": 173}, "percent_of_heat_by_frequency_cm-1": {"0 to 50": 32, "50 to 75": 31, "75 to 100": 12, "100 to 125": 7, "125 to 150": 4, "150 to 175": 4, "175 to 200": 2, "200 to 225": 2, "225 to 250": 1, "over 250": 5}, "percent_of_heat_by_branch": {"1": 21, "2": 32, "3": 27, "4": 2, "5": 2, "6": 3, "7 to 39": 12}, "modes_that_carry_the_most_heat": [{"branch": 3, "at": "q = (0, 1/7, 0)", "equivalent_wavevectors": 2, "frequency_cm-1": 54, "speed_km_per_s": 7.1, "lifetime_ps": 35, "percent_of_heat": 4.0}, {"branch": 3, "at": "q = (1/5, 0, 0)", "equivalent_wavevectors": 2, "frequency_cm-1": 40, "speed_km_per_s": 6.1, "lifetime_ps": 49, "percent_of_heat": 3.1}, {"branch": 2, "at": "q = (0, 1/7, 0)", "equivalent_wavevectors": 2, "frequency_cm-1": 28, "speed_km_per_s": 3.7, "lifetime_ps": 91, "percent_of_heat": 2.8}, {"branch": 3, "at": "q = (0, 0, 1/9)", "equivalent_wavevectors": 2, "frequency_cm-1": 47, "speed_km_per_s": 6.3, "lifetime_ps": 33, "percent_of_heat": 2.7}, {"branch": 1, "at": "q = (1/5, 0, −1/9)", "equivalent_wavevectors": 2, "frequency_cm-1": 27, "speed_km_per_s": 3.4, "lifetime_ps": 110, "percent_of_heat": 2.6}, {"branch": 3, "at": "q = (1/5, 1/7, −1/9)", "equivalent_wavevectors": 4, "frequency_cm-1": 73, "speed_km_per_s": 6.3, "lifetime_ps": 18, "percent_of_heat": 2.5}, {"branch": 3, "at": "q = (1/5, 1/7, 0)", "equivalent_wavevectors": 4, "frequency_cm-1": 61, "speed_km_per_s": 6.4, "lifetime_ps": 18, "percent_of_heat": 2.5}, {"branch": 2, "at": "q = (1/5, 1/7, 0)", "equivalent_wavevectors": 4, "frequency_cm-1": 38, "speed_km_per_s": 3.9, "lifetime_ps": 45, "percent_of_heat": 2.5}], "heat_capacity_weighted_anharmonic_linewidth_percent_of_frequency": 2.3, "cubic_forces_at_classical_thermal_displacements_percent_of_harmonic": 16, "four_phonon_percent_of_heat_carrying_phonons_scattering": 4, "tunnelling_percent_of_conductivity": 5}, "structure": {"cell": {"a": 11.23, "b": 6.349, "c": 5.152, "beta": 109.79}, "sites": [["Ca", "4i", 0.2783, 0, 0.8528], ["Ti", "2a", 0, 0, 0], ["Sn", "4h", 0, 0.2609, 0.5], ["O", "4i", 0.1, 0, 0.4041], ["O", "4i", 0.3892, 0, 0.5514], ["O", "8j", 0.1064, 0.2138, 0.9076]], "relaxed_in": "r²SCAN", "starting_structure": "a calculated one from the Open Quantum Materials Database"}, "ground_state": {"method": "r²SCAN", "program": "dft", "energy_above_hull_meV_per_atom": 63, "magnetic_order": "none"}, "notes_on_the_results": {"notes": ["The direction of the lowest principal value lies 1° from the normal to b and c.", "The conductivity would be 4% higher without four-phonon scattering, and unchanged in the relaxation-time approximation.", "Our own correction for the longest sound waves, which phono3py's mesh samples poorly, gives 16% of the conductivity.", "The grains' walls are taken to scatter every phonon. The conductivity in grains includes 0.39 W/(m K) of tunnelling, which was calculated again with the walls' scattering added to the modes' widths. The values by axis within one grain include tunnelling.", "Tunnelling isn't calculated again for the mean values without four-phonon scattering and with one isotope of each element, but is held at 0.39 W/(m K).", "By the fitted force constants, the lowest optical mode at Γ is 121 cm⁻¹, with 82% of its kinetic energy on Sn; and the lowest mode of the waves that double the cell, at the zone-boundary point q = (1, 0, 0), is 60 cm⁻¹, moving the atoms mostly along c, with 58% of its kinetic energy on Sn, 23% on O and 13% on Ti. A mode can be low because its atoms are heavy, so these shares needn't show which atom is held most loosely.", "A separate calculation of its harmonic spectrum, by frozen waves, found no imaginary mode at its own wavevectors."]}, "run_times": {"this_property": ["Drawing of randomly displaced supercells: 3 s on 4 vCPUs (Intel Xeon).", "r²SCAN single point, 62 runs: from 10 s (39 atoms, 4 k-points) to 25 s (65 atoms, 4 k-points) on 4 vCPUs (AMD EPYC), summing to 18 min.", "r²SCAN single point, 50 runs: from 8 s (52 atoms, 2×2×2 k-mesh) to 17 s (65 atoms, 12 k-points) on 16 vCPUs (AMD EPYC), summing to 8.6 min.", "r²SCAN DFPT permittivity and Born charges with their ground state (13 atoms, 60 k-points, further k-points of its own for the field's response): 14 s on 16 vCPUs (AMD EPYC).", "phono3py and FourPhonon, phonon Boltzmann transport with three-phonon scattering and randomly sampled four-phonon processes, after a fit of force constants to given forces (13 atoms, 630 three-phonon q-points): 6.1 min on 16 vCPUs (AMD EPYC).", "Together these used 5.2 vCPU-hours."]}}